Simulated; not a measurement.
{"series": "Ir adatoms on Ge(100), with different endings", "what_changes": "the surface's ending", "about": "These values are gathered from the members' own records, and the series may have further members that aren't given here. A pair of members is compared in the methods that have both. The methods disagree on it if two put it in opposite orders, each by more than any stated margin, and it's otherwise too close to tell if one is within that margin. Signs are counted likewise. A percentage is null where the mean size is within the margin. Agreement between methods doesn't show that they're right.", "quantities": [{"quantity": "adsorption energy, in eV", "methods_and_checks": ["Plane-wave PAW in the DFT code. Sites and paths were searched on a learned potential that was corrected to each member's first method, and were converged in every semilocal one, while any hybrid's values are single points. An adsorption energy is from the clean slab and the free atom, and is negative where the atom binds. Against 26 measured adsorption energies of metal atoms, nearly all on metals, r²SCAN+rVV10's median error is 26% (0.53 eV; always guessing the measured median gives 15%), and it binds too strongly in 21. That misses our mark of 10%."], "members": [{"member": "Ge(100)-(2×1), with one H on each dimer atom", "note": "Its own record lists a doubt, and the adatom is only metastable on the surface. A rearranged structure has an adsorption energy of -5.65 eV in r²SCAN+rVV10. Its lowest site has opened a bond of the surface's caps.", "r²SCAN+rVV10": -5.208, "rev-vdW-DF2": -5.793, "PBEsol": -6.465, "HSE06+D3(BJ)": -4.948}, {"member": "bare Ge(100), with buckled dimers (p(2×2))", "note": "Its own record lists a doubt, and the adatom is only metastable on the surface. A rearranged structure has an adsorption energy of -6.84 eV in r²SCAN+rVV10.", "r²SCAN+rVV10": -5.711, "rev-vdW-DF2": -6.073, "PBEsol": -6.509, "HSE06+D3(BJ)": -5.222}], "agreement": {"margin": 0.02, "all methods": {"on_each_member's_sign": {"agree": 2, "disagree": 0}, "on_each_pair's_order": {"agree": 1, "disagree": 0}}, "rev-vdW-DF2 against r²SCAN+rVV10": {"on_each_member's_sign": {"agree": 2, "disagree": 0}, "on_each_pair's_order": {"agree": 1, "disagree": 0}, "mean_difference": -0.474, "mean_absolute_difference_as_percent_of_the_mean_size": 8.7, "mean_absolute_difference_in_changes_between_members_as_percent_of_their_mean_size": 44.3}, "PBEsol against r²SCAN+rVV10": {"on_each_member's_sign": {"agree": 2, "disagree": 0}, "on_each_pair's_order": {"agree": 1, "disagree": 0}, "mean_difference": -1.03, "mean_absolute_difference_as_percent_of_the_mean_size": 18.8, "mean_absolute_difference_in_changes_between_members_as_percent_of_their_mean_size": 91.3}, "HSE06+D3(BJ) against r²SCAN+rVV10": {"on_each_member's_sign": {"agree": 2, "disagree": 0}, "on_each_pair's_order": {"agree": 1, "disagree": 0}, "mean_difference": 0.374, "mean_absolute_difference_as_percent_of_the_mean_size": 6.9, "mean_absolute_difference_in_changes_between_members_as_percent_of_their_mean_size": 45.5}}}]}